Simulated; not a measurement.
{"formula": "KLiBeF4", "space_group": "P6_3", "property": "large polarons", "method": {"name": "r²SCAN, by Fröhlich's model and Feynman's solution of it, from the band masses, the Born charges and the vibrations at Γ", "program": "dft", "known_error": "In our tests on six simple semiconductors and halides, the electrons' coupling lay within 20% of the value that follows from measurements in five (listed by Devreese, arXiv:cond-mat/0004497) and was half of it in CuCl (whose measured phonon we took from memory), and holes, edges of d or f bands and compounds of Pb, Bi or Po weren't tested."}, "notes": ["Masses are in electron masses, at the polar phonons' energy from each band edge, and α is the Fröhlich coupling. The model leaves out short-range forces, which can trap a carrier whatever its α.", "Here k is in the reciprocal vectors of the cell that is given.", "The remaining notes are on the crystal's structure and ground state.", "The gap of a halide in r²SCAN is typically 25 to 35% too narrow, by our tests."], "values": {"electron_frohlich_coupling": 5.35, "electron_polaron_binding_meV": 262, "electron_polaron_mass_m_e": 3.1, "hole_frohlich_coupling": null, "hole_polaron_binding_meV": null, "hole_polaron_mass_m_e": null, "mean_longitudinal_polar_phonon_meV": 45}, "structure": {"cell": {"a": 5.016, "c": 8.602}, "sites": [["K", "2a", 0, 0, 0], ["Li", "2b", "1/3", "2/3", 0.1949], ["Be", "2b", "1/3", "2/3", 0.8028], ["F", "2b", "1/3", "2/3", 0.9832], ["F", "6c", 0.0395, 0.6654, 0.7472]], "relaxed_in": "r²SCAN", "starting_structure": "a calculated one from the Materials Project"}, "ground_state": {"method": "r²SCAN", "program": "dft", "energy_above_hull_meV_per_atom": 0, "magnetic_order": "none"}, "notes_on_the_results": {"notes": ["ε∞ is 1.79 and ε₀ is 4.88, and 1/ε∞ − 1/ε₀, as a mean over directions, is 0.353. The longitudinal polar modes that screen most lie between 20 and 112 meV. One mean stands for them only roughly.", "Electrons, at Γ: the conductivity mass is 0.66, and α uses ⟨√m⟩² = 0.66. Summed over the polar modes, α is 5.35, and with a mean phonon of 45 meV the length √(ħ/2mω) is 11.3 Å. The polaron is bound by 262 meV, and its mass is 3.1.", "Holes, at a point near k = (0, 0, 0.4): the conductivity mass is 8.3, and α uses ⟨√m⟩² = 9.2, over 2 bands. Summed over the polar modes, α is 20.02, and with a mean phonon of 45 meV the length √(ħ/2mω) is 3.0 Å. The polaron is bound by 2050 meV, and its mass is 27000. The bands' mixing, which is left out, would make the polaron heavier. By direction and band, the masses run from about 2.1 to 14 or more, so one mass stands for them only roughly. The polaron's binding and mass are unsure, since so strongly coupled a carrier may well trap itself and hop, which a large polaron's model doesn't describe. None of these numbers for the holes counts as a value, since in r²SCAN another valley at M, or a flat stretch of the band, lies within 0.05 eV of their edge, and the model leaves that out."]}, "run_times": {"this_property": ["r²SCAN DFPT Γ-point phonons, permittivity and Born charges with their ground state (14 atoms, 75 k-points, further k-points of its own for the field's response): 21 s on 16 vCPUs (AMD EPYC).", "r²SCAN single point with band energies, 5 runs (14 atoms, 75 k-points): from 6 s (bands at 7 k-points) to 17 s (bands at 63 k-points) on 4 vCPUs (AMD EPYC), summing to 49 s.", "Together these used 8.9 vCPU-minutes."]}}